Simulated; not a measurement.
{"series": "On the (10-14) face of a dichloride of the CdCl₂ type, a metal atom takes 2 OCH₃ in exchange for the surface's halide", "what_changes": "the compound", "about": "These values are gathered from the members' own records, and the series may have further members that aren't given here. A pair of members is compared in the methods that have both. The methods disagree on it if two put it in opposite orders, each by more than any stated margin, and it's otherwise too close to tell if one is within that margin. Signs are counted likewise. A percentage is null where the mean size is within the margin. Agreement between methods doesn't show that they're right.", "quantities": [{"quantity": "the energy to take up the last ligand from its acid, in eV", "methods_and_checks": ["A model of a step in thermal atomic layer etching. Materials and reagents are varied systematically, so this pair needn't be a known or workable etch. Each value is the energy of its equation's right side less the left, so a large positive one is a very unfavourable step. What isn't in square brackets is a gas. Each gas is the one written molecule, though some would condense or form dimers, as those of Al and Ga do strongly. Plane-wave PAW DFT, with no zero-point terms. Learned potentials proposed the structures, r²SCAN+rVV10 converged them, and any other method is a single point on those. RPBE has no dispersion term, so can put a state that dispersion binds, as it does a large adsorbed molecule, far too high. This sort missed our check against the temperatures at which chlorosilanes and TiCl₄ begin to etch fluoride powders, which tests only an order. Over 17 cases, the energy of an atom's whole removal from one flat face in r²SCAN+rVV10 put 28 of 38 like pairs (74%) in the measured order, where the mark was 75% and chance gives 50%. Those cases rest on seven slabs, and no other ligand or sort of surface was tested. With two or more ligands on the atom, one search alone can miss a far lower form. "], "members": [{"member": "CoCl₂", "note": "[Co with 1 OCH₃] + CH₃OH → [Co with 2 OCH₃] + HCl. HSE06-D3(BJ) and ωB97M-V are less sure here.", "r²SCAN+rVV10": 0.4, "HSE06-D3(BJ)": 0.52, "rev-vdW-DF2": 0.29, "RPBE": 0.47, "ωB97M-V": 0.42}, {"member": "MgCl₂", "note": "[Mg with 1 OCH₃] + CH₃OH → [Mg with 2 OCH₃] + HCl. With 2 OCH₃, 1 OCH₃ lies under the surface, and no way there was calculated. So that state's energy isn't that of binding on top.", "r²SCAN+rVV10": 0.26, "HSE06-D3(BJ)": 0.39, "rev-vdW-DF2": 0.23, "RPBE": 0.55, "ωB97M-V": 0.24}, {"member": "MnCl₂", "note": "[Mn with 1 OCH₃] + CH₃OH → [Mn with 2 OCH₃] + HCl.", "r²SCAN+rVV10": 0.51, "HSE06-D3(BJ)": 0.6, "rev-vdW-DF2": 0.46, "RPBE": 0.62, "ωB97M-V": 0.52}, {"member": "NiCl₂", "note": "[Ni with 1 OCH₃] + CH₃OH → [Ni with 2 OCH₃] + HCl. HSE06-D3(BJ) and rev-vdW-DF2 are less sure here.", "r²SCAN+rVV10": 0.47, "HSE06-D3(BJ)": 0.59, "rev-vdW-DF2": 0.51, "RPBE": 0.74, "ωB97M-V": 0.45}], "agreement": {"margin": 0.03, "all methods but RPBE": {"on_each_member's_sign": {"agree": 4, "disagree": 0}, "on_each_pair's_order": {"agree": 4, "disagree": 1, "too_close_to_tell": 1}}, "all methods": {"on_each_member's_sign": {"agree": 4, "disagree": 0}, "on_each_pair's_order": {"agree": 3, "disagree": 2, "too_close_to_tell": 1}}, "HSE06-D3(BJ) against r²SCAN+rVV10": {"on_each_member's_sign": {"agree": 4, "disagree": 0}, "on_each_pair's_order": {"agree": 5, "disagree": 0, "too_close_to_tell": 1}, "mean_difference": 0.115, "mean_absolute_difference_as_percent_of_the_mean_size": 28.0, "mean_absolute_difference_in_changes_between_members_as_percent_of_their_mean_size": 14.6}, "rev-vdW-DF2 against r²SCAN+rVV10": {"on_each_member's_sign": {"agree": 4, "disagree": 0}, "on_each_pair's_order": {"agree": 5, "disagree": 1}, "mean_difference": -0.0375, "mean_absolute_difference_as_percent_of_the_mean_size": 14.0, "mean_absolute_difference_in_changes_between_members_as_percent_of_their_mean_size": 57.3}, "ωB97M-V against r²SCAN+rVV10": {"on_each_member's_sign": {"agree": 4, "disagree": 0}, "on_each_pair's_order": {"agree": 5, "disagree": 0, "too_close_to_tell": 1}, "mean_difference": -0.0025, "mean_absolute_difference_as_percent_of_the_mean_size": 4.3, "mean_absolute_difference_in_changes_between_members_as_percent_of_their_mean_size": 18.3}, "RPBE against r²SCAN+rVV10": {"on_each_member's_sign": {"agree": 4, "disagree": 0}, "on_each_pair's_order": {"agree": 4, "disagree": 2}, "mean_difference": 0.185, "mean_absolute_difference_as_percent_of_the_mean_size": 45.1, "mean_absolute_difference_in_changes_between_members_as_percent_of_their_mean_size": 100.0}}}, {"quantity": "the energy for the atom to leave with its ligands, in eV", "methods_and_checks": ["A model of a step in thermal atomic layer etching. Materials and reagents are varied systematically, so this pair needn't be a known or workable etch. Each value is the energy of its equation's right side less the left, so a large positive one is a very unfavourable step. What isn't in square brackets is a gas. Each gas is the one written molecule, though some would condense or form dimers, as those of Al and Ga do strongly. Plane-wave PAW DFT, with no zero-point terms. Learned potentials proposed the structures, r²SCAN+rVV10 converged them, and any other method is a single point on those. RPBE has no dispersion term, so can put a state that dispersion binds, as it does a large adsorbed molecule, far too high. This sort missed our check against the temperatures at which chlorosilanes and TiCl₄ begin to etch fluoride powders, which tests only an order. Over 17 cases, the energy of an atom's whole removal from one flat face in r²SCAN+rVV10 put 28 of 38 like pairs (74%) in the measured order, where the mark was 75% and chance gives 50%. Those cases rest on seven slabs, and no other ligand or sort of surface was tested. With two or more ligands on the atom, one search alone can miss a far lower form. "], "members": [{"member": "CoCl₂", "note": "[Co with 2 OCH₃] → [vacancy] + Co(OCH₃)₂. HSE06-D3(BJ) is less sure here.", "r²SCAN+rVV10": 3.47, "HSE06-D3(BJ)": 3.64, "rev-vdW-DF2": 2.6, "RPBE": 1.14, "ωB97M-V": 3.96}, {"member": "MgCl₂", "note": "[Mg with 2 OCH₃] → [vacancy] + Mg(OCH₃)₂. With 2 OCH₃, 1 OCH₃ lies under the surface, and no way there was calculated. So that state's energy isn't that of binding on top.", "r²SCAN+rVV10": 4.67, "HSE06-D3(BJ)": 4.6, "rev-vdW-DF2": 4.29, "RPBE": 2.86, "ωB97M-V": 4.69}, {"member": "MnCl₂", "note": "[Mn with 2 OCH₃] → [vacancy] + Mn(OCH₃)₂.", "r²SCAN+rVV10": 3.61, "HSE06-D3(BJ)": 3.75, "rev-vdW-DF2": 2.95, "RPBE": 1.52, "ωB97M-V": 4.02}, {"member": "NiCl₂", "note": "[Ni with 2 OCH₃] → [vacancy] + Ni(OCH₃)₂. HSE06-D3(BJ) and rev-vdW-DF2 are less sure here.", "r²SCAN+rVV10": 4.05, "HSE06-D3(BJ)": 3.82, "rev-vdW-DF2": 2.95, "RPBE": 1.29, "ωB97M-V": 4.31}], "agreement": {"margin": 0.03, "all methods but RPBE": {"on_each_member's_sign": {"agree": 4, "disagree": 0}, "on_each_pair's_order": {"agree": 5, "disagree": 0, "too_close_to_tell": 1}}, "all methods": {"on_each_member's_sign": {"agree": 4, "disagree": 0}, "on_each_pair's_order": {"agree": 5, "disagree": 1}}, "HSE06-D3(BJ) against r²SCAN+rVV10": {"on_each_member's_sign": {"agree": 4, "disagree": 0}, "on_each_pair's_order": {"agree": 6, "disagree": 0}, "mean_difference": 0.0025, "mean_absolute_difference_as_percent_of_the_mean_size": 3.9, "mean_absolute_difference_in_changes_between_members_as_percent_of_their_mean_size": 34.9}, "rev-vdW-DF2 against r²SCAN+rVV10": {"on_each_member's_sign": {"agree": 4, "disagree": 0}, "on_each_pair's_order": {"agree": 5, "disagree": 0, "too_close_to_tell": 1}, "mean_difference": -0.752, "mean_absolute_difference_as_percent_of_the_mean_size": 19.1, "mean_absolute_difference_in_changes_between_members_as_percent_of_their_mean_size": 58.7}, "ωB97M-V against r²SCAN+rVV10": {"on_each_member's_sign": {"agree": 4, "disagree": 0}, "on_each_pair's_order": {"agree": 6, "disagree": 0}, "mean_difference": 0.295, "mean_absolute_difference_as_percent_of_the_mean_size": 7.5, "mean_absolute_difference_in_changes_between_members_as_percent_of_their_mean_size": 38.6}, "RPBE against r²SCAN+rVV10": {"on_each_member's_sign": {"agree": 4, "disagree": 0}, "on_each_pair's_order": {"agree": 5, "disagree": 1}, "mean_difference": -2.25, "mean_absolute_difference_as_percent_of_the_mean_size": 56.9, "mean_absolute_difference_in_changes_between_members_as_percent_of_their_mean_size": 76.5}}}, {"quantity": "the energy of the whole removal from this site, in eV", "methods_and_checks": ["A model of a step in thermal atomic layer etching. Materials and reagents are varied systematically, so this pair needn't be a known or workable etch. Each value is the energy of its equation's right side less the left, so a large positive one is a very unfavourable step. What isn't in square brackets is a gas. Each gas is the one written molecule, though some would condense or form dimers, as those of Al and Ga do strongly. Plane-wave PAW DFT, with no zero-point terms. Learned potentials proposed the structures, r²SCAN+rVV10 converged them, and any other method is a single point on those. RPBE has no dispersion term, so can put a state that dispersion binds, as it does a large adsorbed molecule, far too high. This sort missed our check against the temperatures at which chlorosilanes and TiCl₄ begin to etch fluoride powders, which tests only an order. Over 17 cases, the energy of an atom's whole removal from one flat face in r²SCAN+rVV10 put 28 of 38 like pairs (74%) in the measured order, where the mark was 75% and chance gives 50%. Those cases rest on seven slabs, and no other ligand or sort of surface was tested. With two or more ligands on the atom, one search alone can miss a far lower form. "], "members": [{"member": "CoCl₂", "note": "[surface] + 2 CH₃OH → [vacancy] + Co(OCH₃)₂ + 2 HCl. HSE06-D3(BJ) is less sure here.", "r²SCAN+rVV10": 4.29, "HSE06-D3(BJ)": 4.7, "rev-vdW-DF2": 3.33, "RPBE": 2.27, "ωB97M-V": 4.76}, {"member": "MgCl₂", "note": "[surface] + 2 CH₃OH → [vacancy] + Mg(OCH₃)₂ + 2 HCl.", "r²SCAN+rVV10": 5.15, "HSE06-D3(BJ)": 5.31, "rev-vdW-DF2": 4.69, "RPBE": 3.77, "ωB97M-V": 5.15}, {"member": "MnCl₂", "note": "[surface] + 2 CH₃OH → [vacancy] + Mn(OCH₃)₂ + 2 HCl.", "r²SCAN+rVV10": 4.58, "HSE06-D3(BJ)": 4.93, "rev-vdW-DF2": 3.83, "RPBE": 2.76, "ωB97M-V": 5.01}, {"member": "NiCl₂", "note": "[surface] + 2 CH₃OH → [vacancy] + Ni(OCH₃)₂ + 2 HCl.", "r²SCAN+rVV10": 4.83, "HSE06-D3(BJ)": 4.86, "rev-vdW-DF2": 3.84, "RPBE": 2.66, "ωB97M-V": 5.05}], "agreement": {"margin": 0.03, "all methods but RPBE": {"on_each_member's_sign": {"agree": 4, "disagree": 0}, "on_each_pair's_order": {"agree": 5, "disagree": 1}}, "all methods": {"on_each_member's_sign": {"agree": 4, "disagree": 0}, "on_each_pair's_order": {"agree": 5, "disagree": 1}}, "HSE06-D3(BJ) against r²SCAN+rVV10": {"on_each_member's_sign": {"agree": 4, "disagree": 0}, "on_each_pair's_order": {"agree": 5, "disagree": 1}, "mean_difference": 0.237, "mean_absolute_difference_as_percent_of_the_mean_size": 5.0, "mean_absolute_difference_in_changes_between_members_as_percent_of_their_mean_size": 47.0}, "rev-vdW-DF2 against r²SCAN+rVV10": {"on_each_member's_sign": {"agree": 4, "disagree": 0}, "on_each_pair's_order": {"agree": 5, "disagree": 0, "too_close_to_tell": 1}, "mean_difference": -0.79, "mean_absolute_difference_as_percent_of_the_mean_size": 16.8, "mean_absolute_difference_in_changes_between_members_as_percent_of_their_mean_size": 63.6}, "ωB97M-V against r²SCAN+rVV10": {"on_each_member's_sign": {"agree": 4, "disagree": 0}, "on_each_pair's_order": {"agree": 6, "disagree": 0}, "mean_difference": 0.28, "mean_absolute_difference_as_percent_of_the_mean_size": 5.9, "mean_absolute_difference_in_changes_between_members_as_percent_of_their_mean_size": 57.2}, "RPBE against r²SCAN+rVV10": {"on_each_member's_sign": {"agree": 4, "disagree": 0}, "on_each_pair's_order": {"agree": 5, "disagree": 1}, "mean_difference": -1.85, "mean_absolute_difference_as_percent_of_the_mean_size": 39.2, "mean_absolute_difference_in_changes_between_members_as_percent_of_their_mean_size": 90.8}}}, {"quantity": "the energy of the whole removal from the bulk crystal, in eV", "methods_and_checks": ["A model of a step in thermal atomic layer etching. Materials and reagents are varied systematically, so this pair needn't be a known or workable etch. Each value is the energy of its equation's right side less the left, so a large positive one is a very unfavourable step. What isn't in square brackets is a gas. Each gas is the one written molecule, though some would condense or form dimers, as those of Al and Ga do strongly. Plane-wave PAW DFT, with no zero-point terms. Learned potentials proposed the structures, r²SCAN+rVV10 converged them, and any other method is a single point on those. RPBE has no dispersion term, so can put a state that dispersion binds, as it does a large adsorbed molecule, far too high. This sort missed our check against the temperatures at which chlorosilanes and TiCl₄ begin to etch fluoride powders, which tests only an order. Over 17 cases, the energy of an atom's whole removal from one flat face in r²SCAN+rVV10 put 28 of 38 like pairs (74%) in the measured order, where the mark was 75% and chance gives 50%. Those cases rest on seven slabs, and no other ligand or sort of surface was tested. With two or more ligands on the atom, one search alone can miss a far lower form. "], "members": [{"member": "CoCl₂", "note": "[Co's share of the crystal] + 2 CH₃OH → Co(OCH₃)₂ + 2 HCl.", "r²SCAN+rVV10": 3.74, "HSE06-D3(BJ)": 4.02, "rev-vdW-DF2": 3.1, "RPBE": 2.16, "ωB97M-V": 4.03}, {"member": "MgCl₂", "note": "[Mg's share of the crystal] + 2 CH₃OH → Mg(OCH₃)₂ + 2 HCl.", "r²SCAN+rVV10": 4.47, "HSE06-D3(BJ)": 4.61, "rev-vdW-DF2": 4.04, "RPBE": 3.31, "ωB97M-V": 4.46}, {"member": "MnCl₂", "note": "[Mn's share of the crystal] + 2 CH₃OH → Mn(OCH₃)₂ + 2 HCl.", "r²SCAN+rVV10": 4.06, "HSE06-D3(BJ)": 4.33, "rev-vdW-DF2": 3.42, "RPBE": 2.55, "ωB97M-V": 4.39}, {"member": "NiCl₂", "note": "[Ni's share of the crystal] + 2 CH₃OH → Ni(OCH₃)₂ + 2 HCl.", "r²SCAN+rVV10": 4.02, "HSE06-D3(BJ)": 4.12, "rev-vdW-DF2": 3.12, "RPBE": 2.16, "ωB97M-V": 4.2}], "agreement": {"margin": 0.03, "all methods but RPBE": {"on_each_member's_sign": {"agree": 4, "disagree": 0}, "on_each_pair's_order": {"agree": 5, "disagree": 0, "too_close_to_tell": 1}}, "all methods": {"on_each_member's_sign": {"agree": 4, "disagree": 0}, "on_each_pair's_order": {"agree": 5, "disagree": 0, "too_close_to_tell": 1}}, "HSE06-D3(BJ) against r²SCAN+rVV10": {"on_each_member's_sign": {"agree": 4, "disagree": 0}, "on_each_pair's_order": {"agree": 6, "disagree": 0}, "mean_difference": 0.198, "mean_absolute_difference_as_percent_of_the_mean_size": 4.8, "mean_absolute_difference_in_changes_between_members_as_percent_of_their_mean_size": 30.0}, "rev-vdW-DF2 against r²SCAN+rVV10": {"on_each_member's_sign": {"agree": 4, "disagree": 0}, "on_each_pair's_order": {"agree": 5, "disagree": 0, "too_close_to_tell": 1}, "mean_difference": -0.652, "mean_absolute_difference_as_percent_of_the_mean_size": 16.0, "mean_absolute_difference_in_changes_between_members_as_percent_of_their_mean_size": 63.2}, "ωB97M-V against r²SCAN+rVV10": {"on_each_member's_sign": {"agree": 4, "disagree": 0}, "on_each_pair's_order": {"agree": 6, "disagree": 0}, "mean_difference": 0.198, "mean_absolute_difference_as_percent_of_the_mean_size": 5.0, "mean_absolute_difference_in_changes_between_members_as_percent_of_their_mean_size": 50.7}, "RPBE against r²SCAN+rVV10": {"on_each_member's_sign": {"agree": 4, "disagree": 0}, "on_each_pair's_order": {"agree": 5, "disagree": 0, "too_close_to_tell": 1}, "mean_difference": -1.53, "mean_absolute_difference_as_percent_of_the_mean_size": 37.5, "mean_absolute_difference_in_changes_between_members_as_percent_of_their_mean_size": 97.3}}}]}